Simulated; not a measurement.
{"property": "capture of carriers at a defect's level", "host": "wurtzite AlN", "formula": "AlN", "space_group": "P6_3mc", "defect": "Hg on a site of Al", "symbol": "Hg_Al", "level": "(0/-1)", "series": ["Capture at the levels of Hg_Al in wurtzite AlN", "Capture at the (0/-1) level of Hg_Al in wurtzite AlN, alone and with a neighbouring defect", "Capture at the (0/-1) level of defects on a site of Al in wurtzite AlN", "Capture at the (0/-1) level of Hg on a cation's site, in several hosts"], "method": "Every value is calculated by DFT, and not measured, in our plane-wave PAW DFT code. Each is under its method's name: the screened hybrid HSE06; DD-r²SCAN, which is r²SCAN with a share of 1/ε∞ = 0.236 of unscreened exact exchange; the middle-range hybrid HISS; or plain r²SCAN, whose gap is too narrow. The cell has 160 sites, on r²SCAN's lattice, with one mean-value k-point and smooth cutoffs centred on 480 eV (HSE06 and HISS) and 510 eV (DD-r²SCAN and r²SCAN). Each charge's start came from a search of many sites, shapes and spins in r²SCAN and HSE06. HSE06 relaxed those starts. To find two states that a downhill path joins, one charge's structure is then given the other charge and relaxed. Each method relaxed both states at those spins, and followed each along the line through the minima, with closed shells kept unpolarised. Lower electronic states were searched for at both minima's structures, and not at the other points. The points take a looser SCF tolerance than the default, which moved a test's energy by under 0.2 meV. Where the carrier leaves its orbital on the defect, the difference of the two curves is extended as a straight line. Levels have Kumagai and Oba's correction (Phys. Rev. B 89, 195205), and count from that method's own band edges. The ions beyond the cell are added, as a second vibration that a point charge displaces, to the relaxation energies, Huang–Rhys factors, light, barriers and cross-sections. Cross-sections follow Alkauskas, Yan and Van de Walle (Phys. Rev. B 90, 075202), on each method's anharmonic curves. All take HSE06's electron–phonon coupling with the bands within 26 meV of the edge, uncorrected for the cell's charge, and a point charge's Sommerfeld factor at HSE06's harmonic mean mass. That analysis is by our own code. There is no spin–orbit coupling, dispersion term, vibrational entropy or narrowing of the gap by vibrations.", "lab_check": {"result": "This kind missed most of the marks that were set before it was compared with measurements. Only its levels passed. The figures are HSE06's, mostly for Si, Ge and GaN, and no gate oxide or silicon nitride was checked.", "levels": "Passed in HSE06 and DD-r²SCAN, and missed in the other two. 55 of 57 were found, and missed by 0.13 eV on average (10% of the gap), and by up to 0.67. DD-r²SCAN's missed by 0.13, HISS's by 0.18 and r²SCAN's by 0.28. Differences within a host missed by 0.14 eV, which is 90% of their mean size, though those over 0.2 eV had the right sign in 93% of pairs. The only three in oxides (Ga₂O₃ and ZnO) were all about 0.4 eV too shallow (34 to 71% of their depth). HSE06's gaps of GaN and AlN are 8% too narrow, and the other hybrids' 5 to 16% too wide. Oxides' gaps may be further off.", "relaxation_energies": "Missed. 20 were too large by 0.17 eV on average (53% of the measured mean), as an offset and not a factor, and the other hybrids' were larger still. In GaN about 0.07 eV of that comes from how the measured ones are defined. Changes within a host were good to 28%, and those over 0.1 eV had the right sign in 96% of pairs. Ten phonon energies were 37% too low, largely as they leave out the ions beyond the cell.", "light": "Missed. All 16 energies were too low, by 0.45 eV on average (17%; DD-r²SCAN's missed by 12% and HISS's by 11%) and by up to 1.3 in ZnO, though changes over 0.2 eV within a host all had the right sign. Ten widths in GaN were within 11% on average, but their order was unreliable.", "cross_sections": "Missed badly. 30 of 44 got a value. The 16 that release under three times their relaxation energy were off by a median factor of 10, and by up to 10⁵. The other 14 were off by a median factor of about 6,000, and by up to 10¹⁰ or more, nearly all too low, as were all 7 at attractive centres.", "barriers": "Missed. The cross-sections' own had a value for only 11, which missed by 0.02 eV on average, or as much as their size. Of the 16 classical barriers on the curves, 8 were under 0.1 eV, and the rest were 0.12 to 2.3 eV. So a high barrier or a small cross-section here doesn't show that the real capture is slow."}, "known_error": "A random sample, of 69 levels of 25 defects, was repeated in HSE06 in a cell about twice as large, at one k-point. In gaps over 2 eV the levels moved by 0.3% of the gap on average, the relaxation energies by 1.5% of their mean and the barriers by 5% of theirs. In narrower gaps those were 1.3%, 7% and 27%, the last mostly in a few cases. Cross-sections typically moved under twofold, but at worst by over 10⁵ (in Ge). By the later, fuller set of those repeats, about one in nine distances between the minima, and one in seven Huang–Rhys factors, moved by 10% or more. Searching 26 crossings in all coordinates changed their barriers by about 20% of their mean, and lowered 5 by over 0.1 eV. In a small cell, VASP's HSE06 repeated 172 sums of the two relaxation energies to 0.3% of their mean in the wider gaps, and to 0.5% in the narrower. In one more it ended in another electronic state, and was 55% higher. A barrier that rests on an extended curve is rough. Searching 47 defects again, with three times the random moves, found a state that was over 0.1 eV lower at 5 of their 154 stable charges (3%), all in oxides.", "definitions": "Q is the mass-weighted distance along the straight line from the higher charge's minimum (x = 0) to the lower's (x = 1). A charge's relaxation energy is its energy at the other's structure above its own minimum. Its phonon energy is from the cell's curvature along Q about that minimum, and its Huang–Rhys factor counts the phonons in its relaxation. A barrier on the curves is the least classical energy at which the two states meet, with the carrier at its band's edge. Tunnelling or a crossing off the line can make a real activation energy far lower, and a repulsive centre's field adds to it. Marcus's is (released − λ)²/4λ, for the mean relaxation energy λ, where the two are within twofold. A capture is inverted if it releases more than the final charge's relaxation energy. Light's energies are vertical ones, between the level and that band's edge. They're given where they lie in the gap and both charges keep the carrier on the defect, and don't show that it glows. A width is at half height, for a Gaussian. It takes one vibration along the line for all those in the cell, and so is narrower than they would give wherever soft and stiff ones both take part. A cross-section is for direct capture by many phonons alone, into one final structure, and is the coefficient over √(3kT/m), with the density-of-states mass. It leaves out capture through excited or hydrogen-like states, other vibrations, Auger capture and light, so a real one can be far larger. The carrier is taken to be in its band, though many oxides trap holes by themselves. A host's atom between the sites, with an empty site beside it, has sometimes just swung aside by about 1 Å, with its bonds whole. A small v is a vacancy.", "band_gap_eV": {"HSE06": 5.59, "DD-r²SCAN": 6.65, "HISS": 6.62, "r²SCAN": 4.91}, "level_above_valence_band_eV": {"HSE06": 1.22, "DD-r²SCAN": 1.71, "HISS": 1.59, "r²SCAN": 0.84}, "distance_between_the_minima_u½Å": {"HSE06": 2.1, "DD-r²SCAN": 2.26, "HISS": 2.37, "r²SCAN": 1.91}, "longest_move_of_an_atom_Å": {"HSE06": 0.13, "DD-r²SCAN": 0.14, "HISS": 0.15, "r²SCAN": 0.12}, "part_of_each_relaxation_energy_from_ions_beyond_the_cell_eV": 0.2, "states": [{"charge": 0, "net_spin_μB": 1, "structure_in_HSE06": "One Hg lies on a 4-fold site of Al, with 4 N at 2.16 to 2.27 Å.", "relaxation_energy_eV": {"HSE06": 0.55, "DD-r²SCAN": 0.61, "HISS": 0.65, "r²SCAN": 0.47}, "phonon_energy_meV": {"HSE06": 26, "DD-r²SCAN": 26, "HISS": 26, "r²SCAN": 25}, "Huang_Rhys_factor": {"HSE06": 15.0, "DD-r²SCAN": 18.0, "HISS": 19.0, "r²SCAN": 12.0}}, {"charge": -1, "net_spin_μB": 0, "structure_in_HSE06": "One Hg lies on a 4-fold site of Al, with 4 N at 2.20 to 2.21 Å.", "relaxation_energy_eV": {"HSE06": 0.59, "DD-r²SCAN": 0.66, "HISS": 0.71, "r²SCAN": 0.52}, "phonon_energy_meV": {"HSE06": 28, "DD-r²SCAN": 28, "HISS": 28, "r²SCAN": 28}, "Huang_Rhys_factor": {"HSE06": 16.0, "DD-r²SCAN": 18.0, "HISS": 20.0, "r²SCAN": 14.0}}], "electron_capture": {"reaction": "Hg_Al(0) + e⁻ → Hg_Al(-1)", "centre": "neutral", "energy_released_eV": {"HSE06": 4.38, "DD-r²SCAN": 4.94, "HISS": 5.03, "r²SCAN": 4.07}, "barrier_on_the_curves_eV": {"HSE06": "over 2.5", "DD-r²SCAN": "over 2.5", "HISS": "over 2.5", "r²SCAN": "over 2.5"}, "Marcus's_barrier_eV": {"HSE06": "over 2.5", "DD-r²SCAN": "over 2.5", "HISS": "over 2.5", "r²SCAN": "over 2.5"}, "emitted_light_eV": {"HSE06": 3.78, "DD-r²SCAN": 4.28, "HISS": 4.32, "r²SCAN": 3.54}, "its_width_at_0_K_eV": {"HSE06": 0.43, "DD-r²SCAN": 0.44, "HISS": 0.45, "r²SCAN": 0.42}, "absorbed_light_that_frees_the_carrier_eV": {"HSE06": 4.93, "DD-r²SCAN": 5.55, "HISS": 5.68, "r²SCAN": 4.53}, "doubts_on_the_cross_section": "In HSE06 the capture releases over three times its relaxation energy, where one vibration gives far too little, and other routes usually take over.", "direct_multiphonon_cross_section_at_300_K_cm²": {"HSE06": "under 1e-24", "DD-r²SCAN": "under 1e-24", "HISS": "under 1e-24", "r²SCAN": "under 1e-24"}, "in_HSE06": {"coupling_eV_per_u½Å": 0.0059, "coupling_taken_at": "Hg_Al(-1)", "Sommerfeld_factor_at_300_K": 1.0}}, "hole_capture": {"reaction": "Hg_Al(-1) + h⁺ → Hg_Al(0)", "centre": "attractive", "energy_released_eV": {"HSE06": 1.22, "DD-r²SCAN": 1.71, "HISS": 1.59, "r²SCAN": 0.84}, "barrier_rests_on_an_extended_curve_in": "HSE06, DD-r²SCAN, HISS and r²SCAN", "barrier_on_the_curves_eV": {"r²SCAN": 0.09}, "Marcus's_barrier_eV": {"HSE06": 0.18, "DD-r²SCAN": 0.46, "HISS": 0.3, "r²SCAN": 0.06}, "emitted_light_eV": {"HSE06": 0.67, "DD-r²SCAN": 1.1, "HISS": 0.94, "r²SCAN": 0.37}, "its_width_at_0_K_eV": {"HSE06": 0.41, "DD-r²SCAN": 0.42, "HISS": 0.43}, "absorbed_light_that_frees_the_carrier_eV": {"HSE06": 1.81, "DD-r²SCAN": 2.37, "HISS": 2.3, "r²SCAN": 1.36}, "doubts_on_the_cross_section": "An attractive centre often captures much faster through its hydrogen-like states. A value over 2.7e-14 cm² passes what s-wave scattering allows at 300 K, so it only shows that the capture is very fast.", "direct_multiphonon_cross_section_at_300_K_cm²": {"HSE06": 9.5e-15, "DD-r²SCAN": 6e-17, "HISS": 7.1e-16, "r²SCAN": 8.9e-14}, "its_range_among_the_hybrids_in_decades": 2.2, "in_HSE06": {"coupling_eV_per_u½Å": 0.046, "coupling_taken_at": "Hg_Al(0)", "Sommerfeld_factor_at_300_K": 16.0, "coefficient_at_300_K_cm³_per_s": 8.8e-08, "cross_section_cm²": {"150 K": 1.1e-14, "450 K": 1.1e-14}, "its_activation_energy_near_300_K_eV": 0.0}}, "agreement_between_methods": {"the_level_lies": {"in the gap's lower half": "HSE06, DD-r²SCAN, HISS and r²SCAN"}, "the_lower_barrier_on_the_curves_is": {"the hole's": "HSE06, DD-r²SCAN, HISS and r²SCAN"}, "the_electron's_capture_is": {"inverted": "HSE06, DD-r²SCAN, HISS and r²SCAN"}, "the_hole's_capture_is": {"inverted": "HSE06, DD-r²SCAN, HISS and r²SCAN"}, "range_of_λ_among_the_hybrids_as_percent_of_its_mean": 17}, "atoms_in_HSE06": {"orbital_that_takes_the_carrier": "By Löwdin's projections at x = 0.5 and one k-point, which can make like atoms differ, it has 44% on N4 (mostly p), 11% on Hg1 (mostly d), 7% on N1 (mostly p), 6% on N2 (mostly p) and 6% on N3 (mostly p), and 4% on the half of the atoms that is furthest from the defect.", "bonds_and_near_distances_that_change_most_Å_from_0_to_-1": ["N4–Hg1 2.267 → 2.211", "N4–Al1 1.893 → 1.840", "N4–Al2 1.893 → 1.839", "Al3–N4 1.892 → 1.839", "N2–Hg1 2.158 → 2.202", "Hg1–N3 2.158 → 2.201"], "columns": "atom | place at x = 0, in Å from the defect's middle | move to x = 1, in Å | moments at x = 0 and 1, in μB | Bader charges likewise", "nearest_atoms": ["Hg1 | 0.00 0.00 0.00 | 0.00 0.00 0.13 | 0.12 0.00 | 0.71 0.64", "N1 | 1.79 -1.05 -0.59 | -0.01 0.00 -0.04 | 0.05 0.00 | -2.15 -2.22", "N2 | 0.00 2.08 -0.59 | 0.00 -0.01 -0.04 | 0.05 0.00 | -2.15 -2.22", "N3 | -1.79 -1.05 -0.59 | 0.01 0.01 -0.04 | 0.05 0.00 | -2.16 -2.22", "N4 | 0.00 -0.01 2.27 | 0.00 0.00 0.07 | 0.46 0.00 | -1.86 -2.23", "Al1 | 0.00 1.86 2.60 | 0.00 -0.04 0.02 | 0.01 0.00 | 2.48 2.48", "Al2 | -1.61 -0.94 2.60 | 0.04 0.02 0.02 | 0.01 0.00 | 2.48 2.48", "Al3 | 1.61 -0.94 2.60 | -0.04 0.02 0.02 | 0.01 0.00 | 2.48 2.48", "Al4 | 0.00 -0.01 5.05 | 0.00 0.00 -0.06 | 0.01 0.00 | 2.48 2.49"]}, "curves_in_HSE06": {"columns": "x | Q in u½Å | the cell's energy in eV above its own minimum, of Hg_Al(0) | of Hg_Al(-1). Brackets mark a point that the curve leaves out, as one charge's electrons are changing their state there or before it, and a dash one that wasn't obtained.", "points": ["-2.76 | -5.80 | 2.600 | 5.138", "-2.02 | -4.24 | 1.398 | 3.372", "-1.32 | -2.76 | 0.597 | 2.024", "-0.63 | -1.33 | 0.139 | 1.027", "0.00 | 0.00 | 0.000 | 0.394", "0.25 | 0.52 | 0.022 | 0.224", "0.50 | 1.05 | 0.088 | 0.100", "0.75 | 1.57 | 0.197 | 0.025", "1.00 | 2.10 | 0.350 | 0.000", "1.59 | 3.34 | (0.687) | 0.145", "2.20 | 4.61 | – | 0.608", "2.80 | 5.88 | – | 1.409", "3.43 | 7.19 | – | 2.609"]}, "host_crystal": {"primitive_cell_Å": ["3.1071 0.0000 0.0000", "-1.5536 2.6908 0.0000", "0.0000 0.0000 4.9789"], "supercell_matrix": [[-4, 0, 0], [1, -2, 2], [2, 5, 0]], "nearest_image_Å": 12.4, "means_over_directions_in_r²SCAN": {"optical_permittivity": 4.24, "static_permittivity": 8.23, "mean_longitudinal_optical_phonon_meV": 113}, "masses_of_one_band_and_valley_in_HSE06": {"electron": {"density_of_states": 0.3, "harmonic_mean": 0.3}, "hole": {"density_of_states": 1.6, "harmonic_mean": 0.64}}}, "run_times": ["HSE06 relaxation and search for lower electronic states in our DFT code, 3 runs (160 atoms): 16 to 17 s each on one H200.", "HSE06 in our DFT code: both charges' relaxations, the points of both curves, and the searches for lower electronic states (160 atoms): 120 s on one H200.", "HSE06 relaxation of the perfect supercell, and band edges in the primitive cell, in our DFT code (160 atoms): 16 s on one H200.", "HSE06 electron–phonon couplings with the band edges in our DFT code (160 atoms): 75 s on one H200.", "DD-r²SCAN in our DFT code: both charges' relaxations, the points of both curves, and the searches for lower electronic states (160 atoms): 127 s on one H200.", "DD-r²SCAN relaxation of the perfect supercell, and band edges in the primitive cell, in our DFT code (160 atoms): 17 s on one H200.", "HISS in our DFT code: both charges' relaxations, the points of both curves, and the searches for lower electronic states (160 atoms): 153 s on one H200.", "HISS relaxation of the perfect supercell, and band edges in the primitive cell, in our DFT code (160 atoms): 34 s on one H200.", "r²SCAN in our DFT code: both charges' relaxations, the points of both curves, and the searches for lower electronic states (160 atoms): 301 s on 32 vCPUs (Intel Xeon).", "r²SCAN relaxation of the perfect supercell, and band edges in the primitive cell, in our DFT code (160 atoms): 12 s on one H200."]}